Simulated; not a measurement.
{"formula": "GeF3", "space_group": "R-3", "property": "orbital make-up of the electronic states", "method": {"name": "r²SCAN, with Löwdin's projections of the states", "program": "our DFT code", "known_error": "In our tests on 61 crystals, our DFT code and VASP agreed within 0.05 eV on a centre and 1 point on a share nine times in ten, but another choice of orbitals often changes a share by 10 to 60% of itself, and typically moves a centre by 0.1 eV, or by 0.3 for an early metal's d and 0.7 for a metal's p."}, "notes": ["Our DFT code projects the states on free atoms' orbitals, made orthogonal by Löwdin's method, and our own script averages over energy, so counts and shares are approximate.", "A shell's centre is the mean energy of the middle 80% of its filled states, over all its element's atoms, and its marks are the means around their 10% and 90% points. Its count includes its share of the bonds, so a formally empty shell has one too.", "What a shell has below the lowest energy that is counted, as in the 2s bands of N, O and F, is left out, so its count can be short.", "Energies are from the valence-band top, and states are counted down to −12 eV, or −17 for Ge 4s. A shell may have gaps between its marks, so its centre is a mean and needn't be a level. Weight in a distant band can pull a mark far out, and the centre too.", "The shares of the highest filled and the lowest empty state are means over any states that are degenerate with them. Those within 0.3 eV can differ, since a flatter band nearby can outweigh that state.", "The rest of the states lies in shells that aren't named, such as most elements' outer s, or in no orbital, as between the atoms.", "The remaining notes are on the crystal's structure and ground state.", "The gap of a halide in r²SCAN is typically 25 to 35% too narrow, by our tests."], "structure": {"cell": {"a": 5.156, "c": 14.161}, "sites": [["Ge", "3a", 0, 0, 0], ["Ge", "3b", 0, 0, 0.5], ["F", "18f", 0.0084, 0.2897, 0.0738]], "relaxed_in": "r²SCAN", "starting_structure": "a calculated one from the Open Quantum Materials Database"}, "values": {"filled_shells": {"Ge 4s": {"electrons_per_atom": 1.2, "centre_eV": -4.76, "lower_mark_eV": -8.7, "upper_mark_eV": -0.1}, "Ge 4p": {"electrons_per_atom": 0.7, "centre_eV": -5.07, "lower_mark_eV": -6.4, "upper_mark_eV": -3.3}, "F 2p": {"electrons_per_atom": 5.6, "centre_eV": -3.54, "lower_mark_eV": -6.3, "upper_mark_eV": -2.2}}, "shares_within_0.3_eV_of_the_valence_band_top_percent": {"F 2p": 51, "Ge 4s": 45, "Ge 4p": 2, "the rest": 3}, "shares_within_0.3_eV_of_the_conduction_band_bottom_percent": {"Ge 4p": 51, "Ge 4s": 23, "F 2p": 14, "the rest": 12}, "shares_of_the_highest_filled_state_percent": {"F 2p": 51, "Ge 4s": 46, "the rest": 3}, "shares_of_the_lowest_empty_state_percent": {"Ge 4p": 51, "Ge 4s": 23, "F 2p": 13, "the rest": 13}}, "ground_state": {"method": "r²SCAN", "program": "our DFT code", "energy_above_hull_meV_per_atom": 14, "magnetic_order": "none"}, "notes_on_the_results": {"notes": ["The remaining notes are on the crystal's structure and ground state.", "The crystal's relaxation began in space group P-1 with 8 atoms in the primitive cell, and ended within 0.03 Å of the higher symmetry of space group R-3."]}, "run_times": {"this_property": ["Our DFT code, r²SCAN single point with density of states (8 atoms, 252 k-points, 2,340-point k-mesh for the density of states): 22 s on 16 vCPUs (AMD EPYC)."]}}